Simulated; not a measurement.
{"formula": "RaUBr6", "space_group": "Cc", "property": "Bader charges", "method": {"name": "r²SCAN+rVV10, with Bader's analysis of the density", "program": "our DFT code", "known_error": "In our tests on over 100 crystals, our DFT code's and VASP's mean charges of an element differed by 0.01 e in the median, and by about 0.3 e at most, in perchlorates, where our DFT code's match a calculation with all the electrons."}, "notes": ["Sites are numbered by element in the order of the structure's list, and are given only where an element's atoms differ by 0.05 e or more.", "A Bader charge is not an oxidation state: in a salt it's usually smaller, and in an alloy it also counts how the atoms share the space.", "Our own script averages the atoms' charges, and gives any maximum of the density on a bond between two like atoms of a non-metal or metalloid to those atoms.", "The values leave out spin–orbit coupling.", "The remaining notes are on the crystal's structure and ground state.", "Nearly all the compounds of Ra from which the hull is built are copies of like elements' compounds, so a missing competing phase is likelier than usual.", "A partly filled 5f shell has several states in r²SCAN, and a calculation can end in one that is up to 0.1 eV per atom above the lowest, with another gap and another ranking of the magnetic orders.", "The ground state's moments on uranium are the spins alone, without the orbital moments that spin–orbit coupling brings. The real moments on uranium, and their order, may be quite different, or they may vanish.", "r²SCAN puts the filled 5f levels of uranium too high and the empty ones too low, so the real gap may be much wider than r²SCAN's, as it was by 1.5 to 2 eV in our tests of three dioxides.", "With spin–orbit coupling a gap in r²SCAN+rVV10 is usually too narrow, so it needn't be nearer the real one than the gap without.", "r²SCAN+rVV10 can choose the wrong magnetic order, or give one to a crystal that really has none."], "caution": "The crystal's structure or ground state is in some doubt; see the notes after the results.", "values": {"mean_charges_e": {"Ra": 1.63, "U": 2.21, "Br": -0.64}, "charges_of_unlike_sites_e": {"Br1": -0.63, "Br2": -0.64, "Br3": -0.65, "Br4": -0.7, "Br5": -0.61, "Br6": -0.61}, "mean_basin_volumes_Å3": {"Ra": 33.0, "U": 20.1, "Br": 40.1}}, "structure": {"cell": {"a": 7.807, "b": 13.045, "c": 12.403, "beta": 100.61}, "sites": [["Ra", "4a", 0, 0.0813, 0], ["U", "4a", 0.0275, 0.4183, 0.0951], ["Br", "4a", 0.0696, 0.411, 0.4689], ["Br", "4a", 0.1978, 0.3032, 0.9563], ["Br", "4a", 0.2097, 0.1309, 0.462], ["Br", "4a", 0.368, 0.455, 0.2202], ["Br", "4a", 0.3451, 0.0479, 0.2066], ["Br", "4a", 0.4708, 0.255, 0.7088]], "relaxed_in": "r²SCAN+rVV10", "starting_structure": "a guess, made by putting other elements into another crystal's structure, with its cell estimated from like compounds, by learned potentials and a fit to DFT's volumes"}, "ground_state": {"method": "r²SCAN+rVV10", "program": "our DFT code", "energy_above_hull_meV_per_atom": 47, "magnetic_order": "ferromagnetic", "kind_of_order_is_decided_in_this_method": false}, "notes_on_the_results": {"notes": ["The basins leave out 5% of the cell, where the density is under 0.001 electrons per bohr³.", "The remaining notes are on the crystal's structure and ground state.", "The crystal's relaxation moved far from the starting structure.", "The crystal's strongest bonds, judged by their lengths, formed layers before its relaxation, and now form a three-dimensional network.", "The magnetic order is undecided, since the lowest states are too close to rank with confidence.", "The gap depends on the order: in r²SCAN+rVV10 and on the same k-points, another state, with opposed spins and no net moment, has a gap that is 0.07 eV wider."]}, "run_times": {"this_property": ["Our DFT code, r²SCAN+rVV10 single point with Bader charges (16 atoms, 90 k-points, spin-polarised): 9.6 min on 16 vCPUs (Intel Xeon)."]}}